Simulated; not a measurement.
{"formula": "SrMg6Ga2", "space_group": "P4/mmm", "property": "optical response and colour of a metal", "method": {"name": "r²SCAN", "program": "dft", "known_error": "In our tests on 21 metals, its reflectance near 633 nm missed the measured one by 4 percentage points in the median, but by 19 to 28 in copper, TiN and AuAl₂, and in an earlier test by 38 in VN."}, "notes": ["The spectrum is that of independent particles, without local fields or spin–orbit coupling. The free electrons' damping isn't calculated, but taken as 0.1 eV. The transitions between bands are smeared by 0.1 eV, and their lifetimes, which would smooth peaks and dips, are left out.", "A reflectance is a flat surface's at normal incidence, and the colour is that of its mirror reflection in daylight. They and ε are means over polarisations. The film is free-standing and has that mean ε, and the sunlight is AM1.5G. The sphere is far smaller than the wavelength, and a value for a range is a mean over photon energy. The dip is the lowest clear local minimum from 390 to 750 nm, and its place is only rough.", "The lowest plasmon is taken as the first energy at which ε₁ rises through zero with an ε₂ under 2, or under 5 if that zero is sharp. The strongest peak of energy loss can lie far higher. Over 8 eV ε₁ often grazes zero, so the plasmon can be many eV wide, and another zero could have counted. Its energy hasn't been tested against measurement."], "structure": {"cell": {"a": 4.551, "c": 10.206}, "sites": [["Sr", "1a", 0, 0, 0], ["Mg", "1b", 0, 0, 0.5], ["Mg", "1d", 0.5, 0.5, 0.5], ["Mg", "4i", 0, 0.5, 0.2816], ["Ga", "2h", 0.5, 0.5, 0.1236]], "relaxed_in": "r²SCAN", "starting_structure": "a calculated one from the Alexandria database"}, "values": {"unscreened_plasma_energy_of_free_electrons_eV": 5.35, "least_unscreened_plasma_energy_over_polarisations_eV": 5.29, "polarisation_of_plasmon_and_onset": "none, as they are those of the mean ε", "lowest_plasmon_eV": 11.47, "interband_onset_eV": null, "reflectance_percent": {"450 nm": 73, "550 nm": 75, "633 nm": 72, "650 nm": 71}, "permittivity_at_633_nm": {"ε1": -17, "ε2": 24}, "dip_in_reflectance": {"wavelength_nm": 680, "reflectance_percent": 70}, "interband_ε2": {"0.5 eV": 77, "0.75 eV": 51, "1 eV": 34, "1.25 eV": 37, "1.5 eV": 34, "2 eV": 23, "3 eV": 7.8, "5 eV": 1.9}, "plasmonic_quality_−ε1/ε2_at_633_nm": 0.71, "colour_CIELAB": {"L*": 89, "a*": 0, "b*": 1, "C*": 1}, "sunlight_absorbed_by_an_opaque_piece_percent": 26, "daylight_through_a_10_nm_film_percent": 21, "width_of_hyperbolic_range_eV": 0.0, "absorption_of_a_small_sphere_in_water_um2_per_um3": {"400 to 700 nm": 12, "700 to 1350 nm": 3.5}, "mean_interband_ε2_from_800_to_2500_nm": 44}, "ground_state": {"method": "r²SCAN", "program": "dft", "energy_above_hull_meV_per_atom": 3, "magnetic_order": "none"}, "notes_on_the_results": {"notes": ["The free electrons' plasma energy is 5.35 eV (5.4 across c and 5.3 along c). With the transitions between bands, the lowest plasmon lies at 11.47 eV, where the mean ε₁ rises through zero and ε₂, with the free electrons' part, is 0.15.", "The mean ε₂ of the transitions between bands is already over 1 at 0.3 eV, the lowest energy that is looked at, so no onset is given. A clear window, in which it stays under 1 just above the plasmon, is looked for only where the plasmon lies under 5 eV.", "At 633 nm, depending on the polarisation, it reflects 71% across c and 74% along c, a contrast of 3 points.", "The absorption of a small sphere of it in water has no strong, clear peak between 0.5 and 5 eV, but rises to 293 μm² per μm³ by 5 eV. The sphere's plasmon needs ε₁ near −3.5 and a small ε₂.", "From 1.15 eV to 1.32 eV, ε₁ is negative for one polarisation and positive for another. But to count as hyperbolic it has to be larger in size than ε₂ in both, and no such range is 0.05 eV wide. Within that stretch it comes nearest at 1.24 eV, where ε is 4.6 + 36i across c and −45 + 43i along c."]}, "run_times": {"this_property": ["r²SCAN single point with independent-particle optics (9 atoms, 294 k-points, 147-point k-mesh for the optics, 115 bands, k·p interpolation between the k-points): 74 s on 4 vCPUs (AMD EPYC)."]}}